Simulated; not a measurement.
{"formula": "CaCu2Ge2", "space_group": "I4/mmm", "property": "shifts of the vibrations at Γ with pressure", "method": {"name": "harmonic modes at Γ, from force constants by perturbation theory in r²SCAN, in cells with 2% less and more volume, with the shape and atoms relaxed", "program": "The DFT code, with our own scripts for the modes and their slopes", "known_error": "In our only test on a metal, Sb, the slope was nearly twice the measured one, while in 14 insulators without moments, half of 62 measured slopes, all under 10 cm⁻¹ per GPa, were met within 0.4."}, "notes": ["A Grüneisen parameter is −d ln ν/d ln V, and a slope is that times the frequency over the bulk modulus, both at zero pressure and 0 K.", "In our tests, two codes' Grüneisen parameters differed by up to 0.15 for lines above 170 cm⁻¹, and mostly by up to 0.4 for those from 90 to 150, and none under 90 was compared. For a line near 90 cm⁻¹ that pressure softens fast, they were −5.9 and −4.4.", "In our tests on 20 non-magnetic metals in r²SCAN, 1.5 times the k-points along each axis changed the highest line's Grüneisen parameter by 3% or less in 18, and by 10 and 14% in the other two.", "The k-points can move a metal's low modes far: in our tests a denser mesh raised one by half in one metal, and made a large imaginary one real in another."], "caution": "Some of these results are doubtful; see the notes after them.", "structure": {"cell": {"a": 4.114, "c": 10.178}, "sites": [["Ca", "2a", 0, 0, 0], ["Cu", "4d", 0, 0.5, 0.25], ["Ge", "4e", 0, 0, 0.3779]], "relaxed_in": "r²SCAN", "starting_structure": "a calculated one from the Materials Project"}, "values": {"highest_mode_slope_cm-1_per_GPa": 5.4, "highest_mode_gruneisen_parameter": 2.05, "least_gruneisen_parameter_of_modes_from_50_cm-1": 1.74, "modes": [{"frequency_cm-1": 63, "symmetry": "Eg", "allowed_in": "Raman", "gruneisen_parameter": 2.5, "slope_cm-1_per_GPa": 1.8, "kinetic_energy_and_motion": "Cu 60%, Ge 40%"}, {"frequency_cm-1": 138, "symmetry": "B1g", "allowed_in": "Raman", "gruneisen_parameter": 1.9, "slope_cm-1_per_GPa": 2.9, "kinetic_energy_and_motion": "Cu 100%"}, {"frequency_cm-1": 162, "symmetry": "A2u", "allowed_in": "infrared", "gruneisen_parameter": 1.9, "slope_cm-1_per_GPa": 3.6, "kinetic_energy_and_motion": "Ca 83%, Ge 16%"}, {"frequency_cm-1": 172, "symmetry": "Eu", "allowed_in": "infrared", "gruneisen_parameter": 1.99, "slope_cm-1_per_GPa": 3.9, "kinetic_energy_and_motion": "Ca 65%, Cu 34%"}, {"frequency_cm-1": 202, "symmetry": "A2u", "allowed_in": "infrared", "gruneisen_parameter": 1.74, "slope_cm-1_per_GPa": 4.0, "kinetic_energy_and_motion": "Cu 59%, Ge 38%; stretches Cu–Ge"}, {"frequency_cm-1": 215, "symmetry": "Eg", "allowed_in": "Raman", "gruneisen_parameter": 1.75, "slope_cm-1_per_GPa": 4.3, "kinetic_energy_and_motion": "Ge 60%, Cu 40%; stretches Cu–Ge"}, {"frequency_cm-1": 215, "symmetry": "Eu", "allowed_in": "infrared", "gruneisen_parameter": 1.75, "slope_cm-1_per_GPa": 4.3, "kinetic_energy_and_motion": "Ge 52%, Cu 25%, Ca 23%; stretches Cu–Ge"}, {"frequency_cm-1": 230, "symmetry": "A1g", "allowed_in": "Raman", "gruneisen_parameter": 2.05, "slope_cm-1_per_GPa": 5.4, "kinetic_energy_and_motion": "Ge 100%; stretches Ge–Ge"}], "bulk_modulus_GPa": 88, "percent_change_of_axes_for_1_percent_of_volume": {"a": 0.37, "c": 0.25}}, "ground_state": {"method": "r²SCAN", "program": "dft", "energy_above_hull_meV_per_atom": 0, "magnetic_order": "none"}, "notes_on_the_results": {"notes": ["If it's really a metal, free electrons largely hide the infrared lines.", "A separate calculation of its harmonic spectrum, by frozen waves, found no imaginary mode at its own wavevectors."]}, "run_times": {"this_property": ["r²SCAN relaxation in a fixed cell, 4 runs (5 atoms, 1,125 k-points): from 3 s (1 step) to 8 s (3 steps) on 16 vCPUs (AMD EPYC), summing to 24 s.", "r²SCAN relaxation in a fixed cell (5 atoms, 1,125 k-points, 2 steps): 20 s on 4 vCPUs (AMD EPYC).", "r²SCAN DFPT Γ-point phonons with their ground state, 3 runs (5 atoms, 1,125 k-points): 2.3 to 3.0 min each on 16 vCPUs (AMD EPYC), summing to 8.1 min.", "Together these used 2.3 vCPU-hours."]}}